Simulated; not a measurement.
{"formula": "Ca2MgNi4Ge3", "space_group": "P-4m2", "property": "orbital make-up of the electronic states", "method": {"name": "r²SCAN, with Löwdin's projections of the states", "program": "our DFT code", "known_error": "In our tests on 61 crystals, our DFT code and VASP agreed within 0.05 eV on a centre and 1 point on a share nine times in ten, but another choice of orbitals often changes a share by 10 to 60% of itself, and typically moves a centre by 0.1 eV, or by 0.3 for an early metal's d and 0.7 for a metal's p."}, "notes": ["Our DFT code projects the states on free atoms' orbitals, made orthogonal by Löwdin's method, and our own script averages over energy, so counts and shares are approximate.", "A shell's centre is the mean energy of the middle 80% of its filled states, over all its element's atoms, and its marks are the means around their 10% and 90% points. Its count includes its share of the bonds, so a formally empty shell has one too.", "Energies are from the Fermi level, and states are counted down to −12 eV, or −17 for Ge 4s and Ge 4p. A shell may have gaps between its marks, so its centre is a mean and needn't be a level. Weight in a distant band can pull a mark far out, and the centre too.", "Densities of states are of both spins, and are converged to about 5%, except beside narrow peaks and in dips. Those at the Fermi level are averaged over about 0.1 eV, so beside a steep edge they take in its tail.", "The rest of the states lies in shells that aren't named, such as most elements' outer s, or in no orbital, as between the atoms. Most metals' empty p shells aren't projected on, so their neighbours' counts and shares take in part of that weight.", "The empty d shell of Ca is projected on for the shares, and not for the counts.", "The d shell of Ca is wide enough to take in part of the neighbours' states, so its weight at the Fermi level can be too high."], "values": {"filled_shells": {"Ni 3d": {"electrons_per_atom": 9.0, "centre_eV": -1.91, "lower_mark_eV": -3.2, "upper_mark_eV": -0.9}, "Ge 4s": {"electrons_per_atom": 1.6, "centre_eV": -9.03, "lower_mark_eV": -10.2, "upper_mark_eV": -4.8}, "Ge 4p": {"electrons_per_atom": 3.5, "centre_eV": -3.23, "lower_mark_eV": -5.0, "upper_mark_eV": -0.7}}, "states_at_the_fermi_level_per_eV_per_atom": 0.61, "mean_states_per_eV_per_atom_in_ranges_from_the_fermi_level": {"−1.5 to 0 eV": 0.75, "−0.3 to 0 eV": 0.65, "0 to 0.3 eV": 0.6, "0 to 1.5 eV": 0.43}, "shares_at_the_fermi_level_percent": {"Ni 3d": 44, "Ge 4p": 29, "Ca 3d": 13, "Ge 4s": 2, "the rest": 12}, "states_at_the_fermi_level_per_eV_per_atom_of_its_element": {"Ca 3d": 0.4, "Ni 3d": 0.67, "Ge 4s": 0.04, "Ge 4p": 0.59}}, "structure": {"cell": {"a": 4.082, "c": 9.935}, "sites": [["Ca", "2g", 0, 0.5, 0.2601], ["Mg", "1a", 0, 0, 0], ["Ni", "1c", 0.5, 0.5, 0.5], ["Ni", "1d", 0, 0, 0.5], ["Ni", "2g", 0, 0.5, 0.8574], ["Ge", "1b", 0.5, 0.5, 0], ["Ge", "2g", 0, 0.5, 0.6215]], "relaxed_in": "r²SCAN", "starting_structure": "a calculated one from the Alexandria database"}, "ground_state": {"method": "r²SCAN", "program": "our DFT code", "energy_above_hull_meV_per_atom": 52, "magnetic_order": "none"}, "repeats": [{"of": "the analysis of the shells", "report": ["Our own script projected VASP's r²SCAN states of our DFT code's structure on free atoms' orbitals, made orthogonal by Löwdin's method, so counts and shares are approximate.", "Filled states per atom, of the shells that this analysis covers, with their centre, and in brackets their mean energies around the 10% and the 90% mark: Ni 3d, 9.0 electrons at −1.91 eV (−3.21 to −0.94); Ge 4s, 1.6 electrons at −9.04 eV (−10.18 to −4.75); Ge 4p, 3.5 electrons at −3.25 eV (−5.02 to −0.68).", "Energies are from the Fermi level, and states are counted down to −12 eV, or −17 for Ge 4s and Ge 4p. A shell may have gaps between its marks, and a little weight in a distant band can pull either one far out."]}, {"of": "the analysis of the Fermi level", "report": ["Our own script projected VASP's r²SCAN states of our DFT code's structure on free atoms' orbitals, made orthogonal by Löwdin's method, so counts and shares are approximate.", "States at the Fermi level, per eV and per atom of each element: Ca 3d 0.385, Ni 3d 0.646, Ge 4s 0.039 and Ge 4p 0.567. So the states there are 13% Ca 3d, 44% Ni 3d, 2% Ge 4s, 29% Ge 4p and 12% in other orbitals. The d shell of Ca is wide enough to take in part of its neighbours' states, so its share can be too high.", "All the states, of both spins, per eV and atom: 0.589 at the Fermi level. Below it they average 0.646 over 0.3 eV and 0.739 over 1.5 eV, and above it 0.604 and 0.431.", "Within 1.5 eV of the Fermi level, and averaged over about 0.1 eV, that density is highest (2.86) at the lower end of that range. It is lowest (0.28) at the upper end of that range."]}], "notes_on_the_results": {"notes": ["Within 1.5 eV of the Fermi level the density of states, per eV and atom and averaged over about 0.1 eV, is highest (2.85) at the lower end of that range. Within 1.5 eV of the Fermi level it is lowest (0.28) at the upper end of that range."]}, "run_times": {"this_property": ["Our DFT code, r²SCAN single point with density of states, 2 runs (10 atoms, 324 k-points, 1,792-point k-mesh for the density of states): 30 to 35 s each on 16 vCPUs (AMD EPYC).", "Of these, the runs added for the analysis of the shells (methods run: r²SCAN) used 9.3 vCPU-minutes.", "Of these, the runs added for the analysis of the Fermi level (methods run: r²SCAN) used 8.0 vCPU-minutes.", "A calculation may also rest on runs that weren't added for it."]}}